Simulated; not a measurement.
{"formula": "KLiNbBr6", "space_group": "C2/c", "property": "magnetic ground state among collinear orders", "method": {"name": "r²SCAN+rVV10", "program": "dft", "known_error": "On insulators without a U in our tests, it told rightly whether a magnet has a net moment or is an antiferromagnet in 124 of 135, missed measured ordered moments by 0.4 μB on average, and gave an order to 9 of 22 that really have none. Its competing phases and elements may have used any of our builds. Put on one zero, their energies agreed within 0.13 meV per atom in nine of ten, but about one magnetic run in fifty ended in another state."}, "notes": ["The moments are spins alone, and a site's is that within a sphere whose radius is about 0.4 of its atom's shortest bond. That holds only a third to three quarters of a 4d or 5d ion's spin.", "Without a U, the gap in r²SCAN+rVV10 of a compound with moments on an open d shell can be several times too narrow."], "caution": "Some of these results are doubtful; see the notes after them.", "values": {"magnetic_order": "ferromagnetic", "kind_of_order_is_decided_in_this_method": false, "net_moment_μB_per_formula_unit": 1.0, "magnetisation_T": 0.041, "site_moments_μB": {"Nb": 0.7}, "list_of_orders_from_another_structure_or_filling": [{"order": "spins opposed in 2/3 of the Nb–Nb pairs at 6.83 Å and 1/3 at 8.05 Å", "energy_meV_per_magnetic_atom": -91}, {"order": "spins opposed in 2/3 of the Nb–Nb pairs at 6.83 Å and half at 8.05 Å", "energy_meV_per_magnetic_atom": -88}, {"order": "spins opposed in 2/3 of the Nb–Nb pairs at 6.83 Å and 2/3 at 8.05 Å", "energy_meV_per_magnetic_atom": -88}, {"order": "parallel spins", "energy_meV_per_magnetic_atom": 0}]}, "structure": {"cell": {"a": 6.913, "b": 11.857, "c": 13.739, "beta": 90.38}, "sites": [["K", "4a", 0, 0, 0], ["Li", "4e", 0, 0.3247, 0.25], ["Nb", "4e", 0, 0.6642, 0.25], ["Br", "8f", 0.1294, 0.4975, 0.8578], ["Br", "8f", 0.1755, 0.191, 0.8586], ["Br", "8f", 0.1984, 0.1819, 0.3607]], "relaxed_in": "r²SCAN+rVV10", "starting_structure": "a calculated one from the Alexandria database"}, "ground_state": {"method": "r²SCAN+rVV10", "program": "dft", "energy_above_hull_meV_per_atom": 47}, "notes_on_the_results": {"notes": ["By their coarse meshes of k-points, the list's energies can be several meV off.", "The crystal's relaxation began in space group P-31c with 18 atoms in the primitive cell, and didn't keep that symmetry.", "The magnetic order is undecided, since the lowest states are too close to rank with confidence. One of them has opposed spins and no net moment, and the values are for another.", "This is the lowest state found from nine collinear starts. The list's distances and energies, per Nb, are from rougher runs with fewer k-points, on the structure to which parallel spins first relaxed. With the two compared states relaxed and with the full k-points, the best other state (spins opposed in none of the pairs at 6.83 Å and all at 8.05 Å) lies 0.6 meV per Nb higher. The list leaves out further states, from +0.7 up. In the list, the state at 0 is a metal.", "Parallel spins gain 109 meV per Nb on leaving the crystal's symmetry, under which the electrons share a degenerate level's orbitals equally. That comes from filling some of those orbitals rather than others, together with the distortion, and mostly from the filling if the atoms hardly move.", "The list is from before parallel spins gained 109 meV per Nb, so its differences hold much of that gain, and aren't couplings of the spins."]}}